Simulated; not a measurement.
{"material": "amorphous La₂Si₂O₇ on InP", "family": "amorphous insulators on silicon, germanium and other cubic channels", "design": {"channel": "InP", "host": "La", "guest": "Si", "share": 0.5, "nitrogen": 0}, "what": "one periodic stack of amorphous La₂Si₂O₇ and InP(001), with two interfaces", "formula": "In48La26O103P40Si26", "method": "A stack is periodic, with two abrupt interfaces on InP(001), and has no native oxide, interlayer, hydrogen or fixed charge. Both of the channel's faces end in In. The insulator has just enough extra anions to take the electrons of the faces' cut bonds. The insulator was melted and quenched between the faces by the learned potential PET-MAD, with every mass set to 25 u, under restraints that keep the channel whole, its back bonds free of anions, the anions apart and the film unpolarised. Then r²SCAN relaxed it for up to about eight steps at one k-point, with the channel's inner planes held, and lined up the two sides by the potentials at their atoms. The insulator's edges are medians over 6 cells of the glass alone, which PET-MAD quenched and r²SCAN relaxed. They are from PBE0 with 1/ε∞ of exact exchange, in one snapshot of PET-MAD's zero-point and 300 K vibrations. The channel's edges are HSE06's at r²SCAN's lattice, with the valence edge raised as spin–orbit coupling raises r²SCAN's. The code is our DFT code, but for the channel's lattice and spin–orbit shift and the glass's ε∞, which are VASP's.", "check_against_measurements": {"summary": "This method failed its check, against internal photoemission from one group on 12 channels and photoemission from seven groups on silicon. Between channels, a change in the insulator's conduction edge over the channel's valence edge was 0.68 eV off (root mean square), where 0.5 was allowed and predicting no change gives 0.70. A change of insulator was 0.69 eV off for electrons, against 0.64, and 0.87 for holes, against 0.92. Without silica, both were about twice as far off as predicting no change. Against internal photoemission, the conduction edges of insulators other than silica lay 0.5 eV too low on silicon, on average, and 0.5 eV too high on germanium. Barriers for holes were 0.7 eV too high on average, and Al₂O₃'s and HfO₂'s on silicon 0.9 to 2.3 eV too high. Nine of the alloy channels weren't compared, SiGe among them. The channel's gap, which the barrier for electrons subtracts, is unchecked, as are the density, the permittivity and the bonds.", "properties": {}}, "caveats": ["The potential feels no long-range field, and it sets where the ions near the interface end up, and so the interface's dipole. Melting eight pairs again in r²SCAN moved their mean barriers by up to 0.7 eV, and the standard errors leave that out.", "A stack has a gap if r²SCAN gives it over 0.3 eV at its one k-point. The others are averaged in, and the mean is unsound if they are the majority.", "By our own rule, a cell is partly crystallised if its cations' strongest Bragg peak is over half a perfect crystal's. Glassy ones have 0.15 to 0.4 of it, and some lie between.", "The hybrid's gaps of these glasses can miss those of real films by about 2 eV either way. Silica's is 9.9 eV against a measured 8.9 (Afanas'ev and Stesmans, 2000)."], "this_stack": {"electron_barrier_ev": 3.529, "hole_barrier_ev": 1.891, "r2scan_gap_at_one_k_point_ev": 1.565}, "mean_of_all_stacks": {"electron_barrier_ev": 3.296, "hole_barrier_ev": 2.125, "percent_with_a_gap": 100.0}, "partly_crystallised": false, "strongest_bragg_peak_of_the_cations": 0.206, "mean_atom_of_the_channel_faces": {"bonds_to_insulator_anions": 2.375, "bonds_to_insulator_cations": 0.125, "bonds_along_the_face": 0.0, "share_with_under_four_bonds": 0.125}, "largest_force_left_ev_angstrom": 0.229, "quench_ps": 13.8, "structure_from_learned_potential": {"lattice_angstrom": [[11.81, 0.0, 0.0], [0.0, 11.81, 0.0], [0.0, 0.0, 33.601]], "sites_fractional": [["In", 0.0158, 0.0054, 0.4507], ["In", 0.2637, 0.2435, 0.4504], ["In", 0.0176, 0.5054, 0.4381], ["In", 0.2591, 0.7589, 0.4466], ["In", 0.4725, 0.985, 0.4328], ["In", 0.7174, 0.2217, 0.426], ["In", 0.488, 0.5007, 0.4183], ["In", 0.7743, 0.7792, 0.4407], ["P", 0.1371, 0.3711, 0.3987], ["P", 0.3663, 0.1333, 0.3928], ["P", 0.1254, 0.8807, 0.3982], ["P", 0.3627, 0.6428, 0.3904], ["P", 0.6293, 0.3771, 0.3878], ["P", 0.8824, 0.1174, 0.4], ["P", 0.6285, 0.8791, 0.3947], ["P", 0.8715, 0.6243, 0.3986], ["In", 0.0049, 0.2524, 0.3536], ["In", 0.2445, 0.9994, 0.352], ["In", 0.003, 0.7538, 0.3543], ["In", 0.245, 0.4982, 0.3504], ["In", 0.4936, 0.244, 0.3486], ["In", 0.7529, 0.0015, 0.3505], ["In", 0.5052, 0.756, 0.3495], ["In", 0.7596, 0.5097, 0.3492], ["P", 0.125, 0.125, 0.3075], ["P", 0.375, 0.375, 0.3075], ["P", 0.125, 0.625, 0.3075], ["P", 0.375, 0.875, 0.3075], ["P", 0.625, 0.125, 0.3075], ["P", 0.875, 0.375, 0.3075], ["P", 0.625, 0.625, 0.3075], ["P", 0.875, 0.875, 0.3075], ["In", 0.0, 0.0, 0.2636], ["In", 0.25, 0.25, 0.2636], ["In", 0.0, 0.5, 0.2636], ["In", 0.25, 0.75, 0.2636], ["In", 0.5, 0.0, 0.2636], ["In", 0.75, 0.25, 0.2636], ["In", 0.5, 0.5, 0.2636], ["In", 0.75, 0.75, 0.2636], ["P", 0.125, 0.375, 0.2197], ["P", 0.375, 0.125, 0.2197], ["P", 0.125, 0.875, 0.2197], ["P", 0.375, 0.625, 0.2197], ["P", 0.625, 0.375, 0.2197], ["P", 0.875, 0.125, 0.2197], ["P", 0.625, 0.875, 0.2197], ["P", 0.875, 0.625, 0.2197], ["In", 0.0, 0.25, 0.1757], ["In", 0.25, 0.0, 0.1757], ["In", 0.0, 0.75, 0.1757], ["In", 0.25, 0.5, 0.1757], ["In", 0.5, 0.25, 0.1757], ["In", 0.75, 0.0, 0.1757], ["In", 0.5, 0.75, 0.1757], ["In", 0.75, 0.5, 0.1757], ["P", 0.125, 0.125, 0.1318], ["P", 0.375, 0.375, 0.1318], ["P", 0.125, 0.625, 0.1318], ["P", 0.375, 0.875, 0.1318], ["P", 0.625, 0.125, 0.1318], ["P", 0.875, 0.375, 0.1318], ["P", 0.625, 0.625, 0.1318], ["P", 0.875, 0.875, 0.1318], ["In", 0.008, 0.9951, 0.089], ["In", 0.254, 0.2476, 0.0858], ["In", 0.005, 0.4918, 0.0862], ["In", 0.2517, 0.7448, 0.0869], ["In", 0.5052, 0.9988, 0.0906], ["In", 0.7429, 0.2608, 0.0908], ["In", 0.4997, 0.4961, 0.0878], ["In", 0.7547, 0.7472, 0.0898], ["P", 0.1258, 0.3655, 0.0372], ["P", 0.3957, 0.1264, 0.0434], ["P", 0.1392, 0.8813, 0.0416], ["P", 0.3679, 0.6069, 0.0412], ["P", 0.6417, 0.396, 0.0438], ["P", 0.8748, 0.1317, 0.0539], ["P", 0.6454, 0.8883, 0.0492], ["P", 0.8775, 0.6242, 0.0428], ["In", 0.9834, 0.2297, 0.999], ["In", 0.3144, 0.9659, 0.0013], ["In", 0.0093, 0.7463, 0.0034], ["In", 0.2332, 0.4956, 0.9855], ["In", 0.5563, 0.2319, 0.0072], ["In", 0.7786, 0.0156, 0.0007], ["In", 0.5056, 0.7582, 0.02], ["In", 0.7362, 0.5543, 0.9903], ["O", 0.0768, 0.3729, 0.8731], ["O", 0.144, 0.1272, 0.465], ["O", 0.4585, 0.656, 0.8539], ["La", 0.9255, 0.7407, 0.8915], ["O", 0.2862, 0.5885, 0.9286], ["O", 0.1799, 0.661, 0.6144], ["Si", 0.4209, 0.5622, 0.5072], ["Si", 0.5829, 0.3844, 0.9283], ["La", 0.5406, 0.4743, 0.8349], ["La", 0.3716, 0.3734, 0.7511], ["La", 0.9977, 0.2061, 0.5328], ["O", 0.4644, 0.4704, 0.4757], ["O", 0.6962, 0.618, 0.8144], ["O", 0.4402, 0.0911, 0.6702], ["O", 0.4532, 0.7875, 0.6944], ["Si", 0.2095, 0.3348, 0.6737], ["O", 0.3132, 0.9135, 0.5711], ["O", 0.2089, 0.3672, 0.9394], ["O", 0.2429, 0.962, 0.733], ["La", 0.6459, 0.2895, 0.5843], ["O", 0.1412, 0.5292, 0.5361], ["O", 0.1956, 0.7004, 0.7035], ["O", 0.5612, 0.2413, 0.5263], ["O", 0.6488, 0.7766, 0.9], ["La", 0.4639, 0.9626, 0.6101], ["O", 0.859, 0.2141, 0.7256], ["La", 0.22, 0.8641, 0.8472], ["O", 0.2212, 0.7029, 0.8142], ["Si", 0.6282, 0.8998, 0.5181], ["Si", 0.5419, 0.7031, 0.5668], ["O", 0.5501, 0.2814, 0.6458], ["O", 0.9914, 0.8187, 0.9488], ["La", 0.2374, 0.0093, 0.5152], ["O", 0.1657, 0.3284, 0.7189], ["O", 0.1531, 0.422, 0.8013], ["O", 0.4318, 0.7018, 0.595], ["Si", 0.2347, 0.4255, 0.5366], ["O", 0.1369, 0.8205, 0.503], ["O", 0.35, 0.304, 0.6784], ["O", 0.9849, 0.1862, 0.5986], ["O", 0.1857, 0.1439, 0.5638], ["O", 0.6193, 0.0752, 0.5879], ["Si", 0.7462, 0.9796, 0.7659], ["O", 0.3838, 0.1458, 0.4892], ["O", 0.6349, 0.2921, 0.8965], ["La", 0.8336, 0.3563, 0.8948], ["O", 0.5292, 0.6204, 0.5287], ["La", 0.976, 0.0817, 0.8314], ["O", 0.989, 0.6326, 0.7244], ["O", 0.4155, 0.8797, 0.8746], ["O", 0.9088, 0.569, 0.7999], ["La", 0.7998, 0.6617, 0.75], ["O", 0.0976, 0.6467, 0.8915], ["O", 0.0309, 0.0671, 0.7399], ["La", 0.3383, 0.6961, 0.7554], ["O", 0.5219, 0.4891, 0.9068], ["O", 0.1251, 0.6381, 0.9729], ["Si", 0.9145, 0.0932, 0.7155], ["O", 0.832, 0.0179, 0.606], ["O", 0.4822, 0.0741, 0.9133], ["Si", 0.8057, 0.5407, 0.8293], ["Si", 0.5793, 0.7669, 0.6776], ["La", 0.2485, 0.7285, 0.5591], ["O", 0.7397, 0.8997, 0.9542], ["O", 0.0944, 0.6602, 0.4552], ["O", 0.2181, 0.3554, 0.5775], ["O", 0.6979, 0.4688, 0.6215], ["O", 0.7425, 0.9475, 0.5387], ["O", 0.5526, 0.8365, 0.5525], ["Si", 0.7042, 0.7695, 0.9441], ["O", 0.9746, 0.6656, 0.5212], ["O", 0.5474, 0.0082, 0.5056], ["O", 0.5888, 0.6351, 0.6592], ["La", 0.3395, 0.2088, 0.9229], ["O", 0.3535, 0.4948, 0.5429], ["O", 0.4133, 0.8417, 0.9775], ["La", 0.0797, 0.9904, 0.9359], ["O", 0.8453, 0.1665, 0.8788], ["Si", 0.0988, 0.3117, 0.9174], ["Si", 0.4563, 0.0094, 0.8718], ["Si", 0.5196, 0.1472, 0.4966], ["O", 0.4393, 0.85, 0.7831], ["O", 0.3783, 0.5159, 0.7978], ["La", 0.4487, 0.7118, 0.9183], ["La", 0.3316, 0.6076, 0.6553], ["Si", 0.2318, 0.229, 0.5968], ["O", 0.6134, 0.6941, 0.973], ["O", 0.2216, 0.3503, 0.4976], ["O", 0.3809, 0.5399, 0.7161], ["La", 0.7317, 0.2688, 0.7814], ["O", 0.9708, 0.2879, 0.809], ["O", 0.6878, 0.7768, 0.7077], ["Si", 0.4314, 0.218, 0.6518], ["O", 0.1254, 0.1819, 0.9073], ["La", 0.432, 0.0084, 0.7401], ["Si", 0.7445, 0.054, 0.5689], ["Si", 0.1191, 0.9617, 0.7515], ["Si", 0.891, 0.1364, 0.6264], ["O", 0.3398, 0.0749, 0.8533], ["La", 0.8237, 0.8608, 0.6578], ["O", 0.8087, 0.6794, 0.9472], ["O", 0.81, 0.6577, 0.6441], ["O", 0.7878, 0.4439, 0.7432], ["O", 0.8273, 0.9838, 0.724], ["O", 0.3564, 0.2972, 0.8529], ["O", 0.2546, 0.0625, 0.9562], ["Si", 0.0005, 0.5305, 0.5318], ["O", 0.8445, 0.5598, 0.8751], ["O", 0.6695, 0.135, 0.9747], ["O", 0.9855, 0.3296, 0.9447], ["O", 0.6584, 0.8107, 0.4844], ["O", 0.7029, 0.4266, 0.9497], ["O", 0.6265, 0.0373, 0.7553], ["O", 0.1922, 0.4606, 0.6564], ["O", 0.9992, 0.0346, 0.5108], ["Si", 0.0653, 0.7401, 0.708], ["O", 0.9384, 0.4271, 0.677], ["O", 0.7878, 0.2221, 0.6348], ["O", 0.5757, 0.011, 0.8486], ["O", 0.7535, 0.4111, 0.8312], ["La", 0.5796, 0.8052, 0.8273], ["O", 0.6613, 0.6684, 0.5862], ["O", 0.9995, 0.7787, 0.6676], ["Si", 0.0297, 0.7465, 0.4867], ["O", 0.3347, 0.6604, 0.4931], ["O", 0.5581, 0.3446, 0.7792], ["O", 0.1734, 0.2391, 0.6409], ["O", 0.9358, 0.0756, 0.6678], ["O", 0.3579, 0.1728, 0.782], ["O", 0.948, 0.4949, 0.5734], ["O", 0.2279, 0.8036, 0.9209], ["Si", 0.6934, 0.6038, 0.6273], ["La", 0.9988, 0.4296, 0.7426], ["O", 0.6127, 0.8586, 0.6428], ["La", 0.0116, 0.5639, 0.6346], ["O", 0.9319, 0.0815, 0.9687], ["O", 0.8124, 0.0678, 0.7957], ["O", 0.7468, 0.8522, 0.7846], ["O", 0.3674, 0.2002, 0.6075], ["O", 0.7899, 0.1708, 0.5499], ["La", 0.7581, 0.3679, 0.6797], ["La", 0.6871, 0.0848, 0.9069], ["O", 0.0522, 0.8435, 0.7405], ["O", 0.582, 0.1495, 0.4525], ["O", 0.9321, 0.8266, 0.4663], ["O", 0.0262, 0.9192, 0.8726], ["La", 0.2497, 0.5417, 0.8482], ["O", 0.124, 0.9714, 0.7997], ["O", 0.1697, 0.2063, 0.8262], ["Si", 0.0927, 0.3236, 0.8261], ["Si", 0.1779, 0.6789, 0.9292], ["Si", 0.3115, 0.1921, 0.826], ["O", 0.4907, 0.3196, 0.9572], ["O", 0.9671, 0.4483, 0.4945], ["O", 0.3492, 0.9022, 0.4642]]}, "structure_after_r2scan": {"lattice_angstrom": [[11.81, 0.0, 0.0], [0.0, 11.81, 0.0], [0.0, 0.0, 33.601]], "sites_fractional": [["In", 0.0142, 0.9992, 0.4479], ["In", 0.2595, 0.2325, 0.4506], ["In", 0.0092, 0.5026, 0.4369], ["In", 0.2528, 0.7486, 0.4472], ["In", 0.4655, 0.9768, 0.4336], ["In", 0.7159, 0.2159, 0.4285], ["In", 0.4886, 0.4983, 0.4191], ["In", 0.7681, 0.7737, 0.4407], ["P", 0.1369, 0.3694, 0.3998], ["P", 0.3681, 0.1298, 0.3926], ["P", 0.1229, 0.8709, 0.3972], ["P", 0.3652, 0.6415, 0.3907], ["P", 0.6295, 0.3727, 0.3895], ["P", 0.8811, 0.1172, 0.3993], ["P", 0.6277, 0.8797, 0.395], ["P", 0.8657, 0.6218, 0.3975], ["In", 0.0051, 0.2527, 0.3539], ["In", 0.2416, 0.9972, 0.3533], ["In", 0.9997, 0.7494, 0.3539], ["In", 0.2449, 0.4973, 0.3512], ["In", 0.4934, 0.2425, 0.3489], ["In", 0.7516, 0.0012, 0.3507], ["In", 0.5059, 0.7561, 0.3497], ["In", 0.7552, 0.5051, 0.349], ["P", 0.125, 0.125, 0.3075], ["P", 0.375, 0.375, 0.3075], ["P", 0.125, 0.625, 0.3075], ["P", 0.375, 0.875, 0.3075], ["P", 0.625, 0.125, 0.3075], ["P", 0.875, 0.375, 0.3075], ["P", 0.625, 0.625, 0.3075], ["P", 0.875, 0.875, 0.3075], ["In", 0.0, 0.0, 0.2636], ["In", 0.25, 0.25, 0.2636], ["In", 0.0, 0.5, 0.2636], ["In", 0.25, 0.75, 0.2636], ["In", 0.5, 0.0, 0.2636], ["In", 0.75, 0.25, 0.2636], ["In", 0.5, 0.5, 0.2636], ["In", 0.75, 0.75, 0.2636], ["P", 0.125, 0.375, 0.2197], ["P", 0.375, 0.125, 0.2197], ["P", 0.125, 0.875, 0.2197], ["P", 0.375, 0.625, 0.2197], ["P", 0.625, 0.375, 0.2197], ["P", 0.875, 0.125, 0.2197], ["P", 0.625, 0.875, 0.2197], ["P", 0.875, 0.625, 0.2197], ["In", 0.0, 0.25, 0.1757], ["In", 0.25, 0.0, 0.1757], ["In", 0.0, 0.75, 0.1757], ["In", 0.25, 0.5, 0.1757], ["In", 0.5, 0.25, 0.1757], ["In", 0.75, 0.0, 0.1757], ["In", 0.5, 0.75, 0.1757], ["In", 0.75, 0.5, 0.1757], ["P", 0.125, 0.125, 0.1318], ["P", 0.375, 0.375, 0.1318], ["P", 0.125, 0.625, 0.1318], ["P", 0.375, 0.875, 0.1318], ["P", 0.625, 0.125, 0.1318], ["P", 0.875, 0.375, 0.1318], ["P", 0.625, 0.625, 0.1318], ["P", 0.875, 0.875, 0.1318], ["In", 0.006, 0.9967, 0.089], ["In", 0.2528, 0.2477, 0.0853], ["In", 0.0035, 0.4917, 0.085], ["In", 0.25, 0.7443, 0.0866], ["In", 0.5043, 0.9995, 0.0902], ["In", 0.7408, 0.2627, 0.0906], ["In", 0.498, 0.4976, 0.0874], ["In", 0.7524, 0.7481, 0.0892], ["P", 0.1227, 0.3612, 0.036], ["P", 0.3913, 0.1238, 0.0431], ["P", 0.1332, 0.8795, 0.0427], ["P", 0.3634, 0.6056, 0.0409], ["P", 0.6401, 0.3969, 0.0434], ["P", 0.8675, 0.1277, 0.0542], ["P", 0.641, 0.8872, 0.0479], ["P", 0.8692, 0.6211, 0.0419], ["In", 0.9752, 0.2233, 0.9989], ["In", 0.3026, 0.964, 0.0011], ["In", 0.9996, 0.7488, 0.004], ["In", 0.2256, 0.4973, 0.9853], ["In", 0.5474, 0.2356, 0.007], ["In", 0.7701, 0.0182, 0.9988], ["In", 0.4952, 0.7609, 0.0185], ["In", 0.7232, 0.5587, 0.9885], ["O", 0.0373, 0.3583, 0.8729], ["O", 0.1655, 0.0889, 0.4532], ["O", 0.4535, 0.6631, 0.849], ["La", 0.9124, 0.7317, 0.8913], ["O", 0.2751, 0.5913, 0.9293], ["O", 0.1659, 0.6407, 0.6154], ["Si", 0.3975, 0.5407, 0.5062], ["Si", 0.5562, 0.3871, 0.929], ["La", 0.526, 0.4768, 0.8353], ["La", 0.3469, 0.3536, 0.7573], ["La", 0.984, 0.2007, 0.5398], ["O", 0.4325, 0.4509, 0.4723], ["O", 0.6857, 0.6108, 0.816], ["O", 0.4202, 0.0699, 0.6713], ["O", 0.4371, 0.7551, 0.6982], ["Si", 0.1947, 0.3153, 0.6769], ["O", 0.3021, 0.898, 0.5705], ["O", 0.1838, 0.3834, 0.9347], ["O", 0.1981, 0.967, 0.7255], ["La", 0.627, 0.2681, 0.5872], ["O", 0.1269, 0.5101, 0.5344], ["O", 0.1807, 0.6925, 0.7064], ["O", 0.5576, 0.2285, 0.526], ["O", 0.6353, 0.7817, 0.8976], ["La", 0.4494, 0.9405, 0.6114], ["O", 0.818, 0.1951, 0.7249], ["La", 0.2105, 0.8485, 0.8426], ["O", 0.1927, 0.6751, 0.8182], ["Si", 0.6155, 0.8812, 0.5177], ["Si", 0.5222, 0.6821, 0.5645], ["O", 0.5358, 0.2602, 0.6504], ["O", 0.9777, 0.8161, 0.9492], ["La", 0.2298, 0.0026, 0.5147], ["O", 0.1458, 0.3078, 0.7213], ["O", 0.1273, 0.3963, 0.8029], ["O", 0.4127, 0.6821, 0.5932], ["Si", 0.2148, 0.4027, 0.5372], ["O", 0.1275, 0.8167, 0.5028], ["O", 0.3345, 0.2821, 0.6832], ["O", 0.9706, 0.1635, 0.6039], ["O", 0.1744, 0.1273, 0.5667], ["O", 0.6034, 0.0527, 0.5875], ["Si", 0.713, 0.9539, 0.7661], ["O", 0.381, 0.1345, 0.4887], ["O", 0.6052, 0.2913, 0.8982], ["La", 0.8075, 0.3456, 0.8979], ["O", 0.5085, 0.5987, 0.5262], ["La", 0.9413, 0.0567, 0.8265], ["O", 0.9768, 0.6145, 0.7257], ["O", 0.3968, 0.8742, 0.8773], ["O", 0.8966, 0.5518, 0.8031], ["La", 0.792, 0.6542, 0.7546], ["O", 0.0772, 0.6279, 0.8966], ["O", 0.9832, 0.0488, 0.745], ["La", 0.3143, 0.6671, 0.7617], ["O", 0.4936, 0.4897, 0.9064], ["O", 0.1198, 0.6422, 0.9759], ["Si", 0.873, 0.0735, 0.7169], ["O", 0.8152, 0.9963, 0.607], ["O", 0.4537, 0.0719, 0.917], ["Si", 0.7913, 0.5315, 0.8325], ["Si", 0.5626, 0.7402, 0.6799], ["La", 0.2294, 0.7162, 0.5604], ["O", 0.7201, 0.9043, 0.9529], ["O", 0.0847, 0.6567, 0.4544], ["O", 0.1949, 0.3393, 0.5795], ["O", 0.6802, 0.4472, 0.6207], ["O", 0.7302, 0.9265, 0.5391], ["O", 0.5372, 0.8158, 0.5508], ["Si", 0.6879, 0.7738, 0.9421], ["O", 0.9704, 0.6588, 0.5218], ["O", 0.541, 0.994, 0.5048], ["O", 0.5711, 0.6114, 0.6586], ["La", 0.3136, 0.2112, 0.9268], ["O", 0.3371, 0.4655, 0.5414], ["O", 0.3991, 0.84, 0.9763], ["La", 0.0648, 0.9855, 0.9326], ["O", 0.8122, 0.1592, 0.875], ["Si", 0.0734, 0.315, 0.9187], ["Si", 0.426, 0.0068, 0.876], ["Si", 0.5165, 0.134, 0.4966], ["O", 0.3694, 0.8481, 0.7898], ["O", 0.3507, 0.4968, 0.8037], ["La", 0.4366, 0.7066, 0.9161], ["La", 0.3134, 0.5925, 0.6589], ["Si", 0.2185, 0.214, 0.5995], ["O", 0.5971, 0.6972, 0.9706], ["O", 0.1943, 0.3168, 0.501], ["O", 0.3526, 0.5173, 0.7205], ["La", 0.7149, 0.2635, 0.7855], ["O", 0.9384, 0.2705, 0.8068], ["O", 0.6724, 0.7468, 0.7093], ["Si", 0.4155, 0.1994, 0.6551], ["O", 0.1076, 0.1854, 0.9137], ["La", 0.3844, 0.9941, 0.7422], ["Si", 0.73, 0.0332, 0.5695], ["Si", 0.0838, 0.9493, 0.7492], ["Si", 0.8707, 0.1135, 0.629], ["O", 0.3035, 0.0631, 0.8592], ["La", 0.8052, 0.8362, 0.6577], ["O", 0.7926, 0.6845, 0.9472], ["O", 0.7913, 0.6384, 0.6409], ["O", 0.7727, 0.4264, 0.745], ["O", 0.7831, 0.9655, 0.7227], ["O", 0.3104, 0.2844, 0.8567], ["O", 0.2315, 0.0627, 0.9595], ["Si", 0.9868, 0.5206, 0.5301], ["O", 0.8283, 0.5496, 0.8783], ["O", 0.6604, 0.1402, 0.9741], ["O", 0.9627, 0.3324, 0.9473], ["O", 0.6465, 0.7948, 0.4831], ["O", 0.6764, 0.4313, 0.9495], ["O", 0.5786, 0.9673, 0.7606], ["O", 0.1782, 0.4412, 0.6592], ["O", 0.0044, 0.0452, 0.5069], ["Si", 0.0473, 0.7228, 0.7075], ["O", 0.9193, 0.4097, 0.6774], ["O", 0.7685, 0.2008, 0.6362], ["O", 0.5409, 0.0159, 0.85], ["O", 0.7346, 0.404, 0.8345], ["La", 0.5515, 0.8173, 0.8249], ["O", 0.6397, 0.6438, 0.5843], ["O", 0.9837, 0.7505, 0.6656], ["Si", 0.0216, 0.7413, 0.4867], ["O", 0.3113, 0.6411, 0.4942], ["O", 0.535, 0.3359, 0.783], ["O", 0.1606, 0.2205, 0.6435], ["O", 0.9101, 0.0513, 0.6708], ["O", 0.3223, 0.1555, 0.7873], ["O", 0.9337, 0.4784, 0.5709], ["O", 0.2041, 0.8017, 0.9183], ["Si", 0.6738, 0.5825, 0.6258], ["La", 0.9805, 0.4145, 0.7435], ["O", 0.594, 0.8335, 0.6454], ["La", 0.9944, 0.5423, 0.6346], ["O", 0.9223, 0.0773, 0.9679], ["O", 0.7667, 0.0565, 0.7927], ["O", 0.7421, 0.8345, 0.7882], ["O", 0.3554, 0.1928, 0.6097], ["O", 0.7786, 0.1504, 0.5517], ["La", 0.7384, 0.3514, 0.6817], ["La", 0.6602, 0.0795, 0.9065], ["O", 0.0183, 0.8307, 0.7372], ["O", 0.5804, 0.1383, 0.4527], ["O", 0.9241, 0.8221, 0.4668], ["O", 0.9964, 0.9138, 0.8707], ["La", 0.2137, 0.5132, 0.8535], ["O", 0.1005, 0.9508, 0.797], ["O", 0.1289, 0.1825, 0.8299], ["Si", 0.0568, 0.303, 0.827], ["Si", 0.1627, 0.6767, 0.9304], ["Si", 0.2712, 0.1755, 0.8308], ["O", 0.4666, 0.3265, 0.9601], ["O", 0.9484, 0.4466, 0.4915], ["O", 0.3481, 0.8868, 0.4646]]}, "definitions": "The barrier for holes is the channel's valence edge less the insulator's, and that for electrons is the insulator's conduction edge less the channel's. By our own rule, the glass's valence edge passes over one filled level for every 20 anions, which in oxides usually puts it 0.2 to 0.7 eV under the highest, and with nitrogen can put it further. Its conduction edge passes over up to as many empty levels that are spread over fewer than ten atoms.", "run_times": ["r²SCAN and HSE06 on the channel's crystal in our DFT code (8 atoms): 28 s on 16 vCPUs (AMD EPYC).", "melt, quench and vibrations of the glass with PET-MAD, 6 runs (99 atoms): 2,179 to 2,580 s each on 4 vCPUs (AMD EPYC).", "r²SCAN relaxation of the glass in our DFT code, 6 runs (99 atoms): 121 to 336 s each on 16 vCPUs (AMD EPYC, Intel Xeon).", "levels of the glass in our DFT code, once with HSE06 and twice with dielectric-dependent PBE0, 6 runs (99 atoms): 197 to 767 s each on 16 vCPUs (AMD EPYC, Intel Xeon).", "melt and quench of the insulator on the channel with PET-MAD, 10 runs (243 atoms): 645 to 1,238 s each on 16 vCPUs (AMD EPYC, Intel Xeon).", "r²SCAN relaxation of the stack in our DFT code, 10 runs (243 atoms): 267 to 390 s each on 16 vCPUs (AMD EPYC, Intel Xeon)."]}